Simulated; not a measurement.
{"formula": "TiB2", "space_group": "P6/mmm", "property": "relaxed structure and formation energy", "method": {"name": "r²SCAN", "program": "dft", "known_error": "On alloys and other crystals with few anions or none in our tests, it missed measured formation enthalpies by 0.05 eV per atom and volumes by 1.5% on average."}, "notes": ["A learned potential took the relaxation's first steps, and DFT finished it. No distortion of lower symmetry was looked for, except any that an order of spins or orbitals brings, so the crystal may be unstable against one.", "The hull is built from a list of measured and predicted phases of these elements, in the same method. Most of those were relaxed by a learned potential and then loosely by DFT, which in a few left the potential's cell as it was.", "In our tests the cohesive energies of 22 transition metals missed by 0.4 eV per atom on average, and a compound carries its elements' errors in proportion.", "The states at the Fermi level are averaged over about 0.1 eV.", "Our list of phases has no other structure of this formula, so none was compared."], "structure": {"cell": {"a": 3.025, "c": 3.222}, "sites": [["Ti", "1a", 0, 0, 0], ["B", "2d", "1/3", "2/3", 0.5]], "relaxed_in": "r²SCAN", "before_relaxation": {"source": "a measured one from the Crystallography Open Database", "space_group": "P6/mmm", "cell": {"a": 3.029, "c": 3.228}, "sites": [["Ti", "1a", 0, 0, 0], ["B", "2d", "1/3", "2/3", 0.5]]}}, "values": {"formation_energy_eV_per_atom": -1.115, "energy_above_hull_meV_per_atom": 0, "cohesive_energy_eV_per_atom": 6.8, "band_gap_eV": 0.0, "states_at_fermi_level_per_eV_per_atom": 0.12, "unenhanced_sommerfeld_coefficient_mJ_per_K2_per_mol_of_atoms": 0.29, "density_g_per_cm3": 4.52, "volume_Å3_per_atom": 8.51, "magnetic_order": "none", "dimensions_of_bonding": 3, "is_polar": false, "nearest_neighbours_Å": {"B–B": 1.75, "Ti–B": 2.38}, "neighbours": {"Ti": "12 B at 2.38 Å and 8 Ti (6 at 3.02 and 2 at 3.22 Å)", "B": "3 B at 1.75 Å and 6 Ti at 2.38 Å"}, "lowest_mixture_of_other_formulas": [{"formula": "Ti2B3", "space_group": "Cmcm", "share_of_atoms": 0.833, "formation_energy_eV_per_atom": -1.029, "structure_is_from": "Alexandria"}, {"formula": "B", "share_of_atoms": 0.167}], "energy_above_that_mixture_meV_per_atom": -258}, "measured": ["Measured at an unlisted temperature: a = 3.029 Å and c = 3.228 Å (Möhr et al., Zeitschrift für anorganische und allgemeine Chemie, 1996; COD 2002799). The relaxed volume is 0.5% smaller.", "The measured enthalpy of formation is −1.135 eV per atom, at 298 K, by calorimetry, taken here to be of the form with space group P6/mmm (quoted by Colinet and Tedenac, Crystals, 2015).", "The measured bulk modulus is 250 GPa, at 300 K, from the elastic constants, on a single crystal (Okamoto et al., Acta Materialia, 2010).", "The measured isotropic shear modulus is 262.6 GPa, at 300 K, from the elastic constants, on a single crystal (Okamoto et al., Acta Materialia, 2010).", "The measured isotropic Young's modulus is 583.5 GPa, at 300 K, from the elastic constants, on a single crystal (Okamoto et al., Acta Materialia, 2010).", "The measured isotropic Poisson's ratio is 0.111, at 300 K, from the elastic constants, on a single crystal (Okamoto et al., Acta Materialia, 2010).", "The measured hardness is 25 GPa, a Vickers hardness (quoted by Zhao et al., arXiv:2305.19991, 2023).", "The measured longitudinal speed of sound is 11.4 ± 0.57 km/s, at 293 K, from the elastic moduli and density, on polycrystals (assessed by Munro, Journal of Research of the National Institute of Standards and Technology, 2000).", "The measured transverse speed of sound is 7.53 km/s, at 293 K, from the shear modulus and density, on polycrystals (assessed by Munro, Journal of Research of the National Institute of Standards and Technology, 2000).", "The measured Debye temperature is 1217 K, from the elastic constants, on a single crystal (Ledbetter and Tanaka, Journal of Research of the National Institute of Standards and Technology, 2009).", "The measured melting point is 3498 K (quoted by Pei et al., Advanced Science, 2026).", "The measured heat capacity is 14.29 J/(K·mol of atoms), at 293 K, from a fit to measured values (assessed by Munro, Journal of Research of the National Institute of Standards and Technology, 2000).", "The measured linear thermal expansion is 9.3 × 10⁻⁶/K, along c, a mean over that range, from 300 to 1,073 K, by push-rod dilatometry, on a single crystal (Okamoto et al., Acta Materialia, 2010). Expansion usually quickens as a crystal warms, so a value that takes in higher temperatures tends to lie above the one at 300 K.", "The measured linear thermal expansion is 6.35 × 10⁻⁶/K, in the basal plane, a mean over that range, from 300 to 1,073 K, by push-rod dilatometry, on a single crystal (Okamoto et al., Acta Materialia, 2010). Expansion usually quickens as a crystal warms, so a value that takes in higher temperatures tends to lie above the one at 300 K.", "The measured resistivity is 7.4 μΩ cm, at 298 K, by four-point ac impedance, on a 99% dense polycrystal (from a paper on the web site osti.gov).", "The measured quadrupole coupling of its B atoms is 0.33 MHz, for ¹¹B, at room temperature, by nuclear magnetic resonance, on a powder (Bastow et al., Solid State Nuclear Magnetic Resonance, 2026).", "The measured quadrupole coupling of its Ti atoms is 12.34 MHz, for ⁴⁹Ti, at room temperature, by nuclear magnetic resonance (Bastow, Zeitschrift für Naturforschung A, 2000).", "The measured elastic constant C₁₂ is 49 GPa, by resonant ultrasound spectroscopy, on a single crystal (Ledbetter and Tanaka, Journal of Research of the National Institute of Standards and Technology, 2009).", "The measured elastic constants are C₁₁ = 654.5 GPa, C₁₂ = 56.5 GPa, C₁₃ = 98.4 GPa, C₃₃ = 454.5 GPa, C₄₄ = 263.2 GPa and C₆₆ = 299 GPa, at 300 K, from resonance frequencies, on a single crystal (Okamoto et al., Acta Materialia, 2010).", "A measured enthalpy of formation is usually for about 298 K, and from the elements in their standard states. It includes zero-point motion and the heat that the compound and its elements take up from 0 K, which a calculated formation energy leaves out.", "Measured: Sommerfeld coefficient 0.467 mJ/(K²·mol of atoms).", "Measured: Sommerfeld coefficient 0.36 mJ/(K²·mol of atoms).", "Measured: band gap 0 eV (a metal, no gap).", "Measured: cohesive energy 1860 kJ/mol.", "Measured: cohesive energy 6.53 eV per atom (hexagonal, atomization energy from thermochemical data at 298 K).", "Measured: density 4520 kg/m³ (hexagonal).", "Measured: density 4.5 g/cm³ (hexagonal, hP3).", "Measured: density 4.48 g/cm³ (fiber).", "Measured: formation enthalpy -321.9 kJ/mol (298 K, electromotive force).", "Measured: formation enthalpy -323.84 kJ/mol (AlB2 type, 298 K).", "Measured: volume 8.55 Å³/atom (diffraction).", "Measured: volume 8.59 Å³/atom (diffraction)."], "notes_on_the_results": {"notes": ["The formation energy is relative to ω-Ti (lower in r²SCAN than its usual form) and α-rhombohedral B.", "The relaxed crystal is itself among the listed phases, one from the Materials Project, and the Materials Project or the COD lists a sample in its space group.", "No lower state came from starting with parallel spins.", "Its electrons could fill whole bands, but these overlap the next by at least 0.72 eV."]}, "run_times": {"relaxation_and_ground_state": ["r²SCAN single point, 4 runs (3 atoms): from 3 s (448 k-points, spin-polarised) to 12 s (1,584 k-points, spin-polarised, light settings) on 4 vCPUs, summing to 22 s.", "r²SCAN relaxation, 2 runs (3 atoms, 5 steps): 14 s (12×12×12 k-mesh) and 18 s (10,164 k-points) on 4 vCPUs.", "r²SCAN single point with band energies (3 atoms, 2,028 k-points, bands at 580 k-points): 4 s on 4 vCPUs (AMD EPYC).", "Together these used 3.9 vCPU-minutes."]}}